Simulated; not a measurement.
{"formula": "BaRh2Si2", "space_group": "Fddd", "property": "Bader charges", "method": {"name": "r²SCAN, with Bader's analysis of the density", "program": "our DFT code", "known_error": "In our tests on over 100 crystals, our DFT code's and VASP's mean charges of an element differed by 0.01 e in the median, and by about 0.3 e at most, in perchlorates, where our DFT code's match a calculation with all the electrons."}, "notes": ["A Bader charge is not an oxidation state: in a salt it's usually smaller, and in an alloy it also counts how the atoms share the space.", "Our own script averages the atoms' charges, and gives any maximum of the density on a bond between two like atoms of a non-metal or metalloid to those atoms.", "Electrons between the atoms, as in an electride, count as an atom's unless the density has a maximum there."], "caution": "The crystal's structure or ground state is in some doubt; see the notes after the results.", "values": {"mean_charges_e": {"Ba": 1.32, "Rh": -1.2, "Si": 0.54}, "mean_basin_volumes_Å3": {"Ba": 25.6, "Rh": 22.7, "Si": 16.1}}, "structure": {"origin_choice": 2, "cell": {"a": 6.633, "b": 10.661, "c": 11.68}, "sites": [["Ba", "8a", 0.125, 0.125, 0.125], ["Rh", "16g", 0.125, 0.125, 0.4989], ["Si", "16f", 0.125, 0.4507, 0.125]], "relaxed_in": "r²SCAN", "starting_structure": "a calculated one from the Alexandria database"}, "ground_state": {"method": "r²SCAN", "program": "our DFT code", "energy_above_hull_meV_per_atom": 57, "magnetic_order": "none"}, "notes_on_the_results": {"notes": ["The remaining notes are on the crystal's structure and ground state.", "The crystal lies 57 meV per atom above another structure of this formula, one from the Materials Project in space group P2_1/c."]}, "run_times": {"this_property": ["Our DFT code, r²SCAN single point with Bader charges (10 atoms, 8×8×8 k-mesh): 2.4 min on 4 vCPUs (Intel Xeon)."]}}